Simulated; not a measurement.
{"material": "amorphous As₂Se₃", "defect": "electrons trapped by the film itself, singly and as a closed-shell pair", "method": "These results are calculated by density functional theory, in the hybrid HSE06 unless a key names another functional. The film is modelled by 6 periodic cells, with no surface, which were chosen from 10 for a low energy and a wide gap. First a learned NEP potential quenched them from the melt at about 0.5 K/ps under 0.3 GPa, and the learned PET-MAD-S 1.6 annealed those. r²SCAN then aged each by keeping whichever of over 100 local disturbances lowered it, and r²SCAN+rVV10 relaxed it to zero stress. Plain r²SCAN then relaxed its atoms once more. Each site is one cell, with the deepest trap that was found in it at each charge. A pair can lie elsewhere than a single carrier, or switch several bonds, so U needn't be one trap's. A plane-wave PAW code relaxed each charge at fixed volume and spin, first in r²SCAN (500 eV) from distorted starts and from the neighbouring charges' structures, and then in HSE06 (450 eV) from the best of those, at Γ. Spin–orbit coupling and zero-point motion are left out. Charged cells have Kumagai and Oba's correction, and vertical levels that of Gake et al., both in our own code, with the film's dielectric constants from perturbation theory in r²SCAN, at Γ in one to three of its cells.", "known_error": "The cell's size and the search weren't tested for this film. In oxides and nitrides each moved a site's level in HSE06 by about 0.2 eV, which is as large as many of these depths. A pair of carriers is seldom located here, and counts as trapped even where it isn't located.", "check_against_measurements": "Only one quantity was checked in a chalcogenide glass. In As₂Se₃, HSE06's U of a trapped electron or hole averaged −0.39 eV, with a standard deviation of 0.31 over 12 values, against −0.72 for native defects from photoconductivity. That has the right sign, but misses our bar of 0.3 eV, and the measured defects needn't be these.", "definitions": "A level is the Fermi level at which two relaxed charges are equal in energy, whatever barrier lies between them. A vertical level keeps the atoms of its first charge, and has no attraction between electron and hole. Each method's edges are its own highest filled and lowest empty levels of the same cell with nothing added. They can be tail states, and they and the film's own traps can lie on the miscoordinated atoms that a fast quench leaves. U is the level at which a charge gains an electron less that at which it loses one. A carrier counts as spread if under about half of it lies in a sphere of 15 atoms' volume. So small a cell can't hold a shallow, hydrogen-like state. A state with no unpaired electron is spin-restricted. Each method has its own state of each charge, which is the lowest that it found, except that one with a spread carrier has to be 0.7 eV lower to count. Charges that weren't tried can be lower, as the film itself can trap further carriers. A bond is any contact within 0.45 Å of the covalent radii's sum that no third atom bridges at over 80°. An atom's spin or share is that in its Voronoi cell.", "charges_tried": ["0", "−1", "−2"], "site": "1 of 6", "the_host_cells_atoms_by_number_of_bonds_in_r2scan": {"As": {"3": 41, "4": 1}, "Se": {"2": 62, "3": 1}}, "structure_before_relaxing_made_from_the_r2scan_host": {"lattice_angstrom": [[14.895, -0.222, -0.021], [-0.219, 14.396, -0.023], [-0.032, -0.023, 14.019]], "positions_angstrom": {"As1": [9.33, 5.36, 1.13], "As2": [7.35, 6.0, 4.84], "As3": [1.08, 0.59, 0.98], "As4": [13.19, 6.66, 3.44], "As5": [7.1, 9.75, 3.92], "As6": [7.06, 4.51, 9.72], "As7": [10.98, 9.76, 0.19], "As8": [0.29, 8.76, 11.1], "As9": [4.94, 4.23, 7.05], "As10": [8.66, 12.64, 2.46], "As11": [10.82, 0.93, 10.03], "As12": [12.74, 3.65, 10.71], "As13": [12.24, 4.48, 6.22], "As14": [13.62, 10.86, 7.93], "As15": [2.64, 10.89, 9.59], "As16": [12.33, 3.67, 0.41], "As17": [3.95, 10.46, 2.42], "As18": [10.42, 2.96, 11.46], "As19": [3.96, 12.8, 8.75], "As20": [6.19, 14.3, 11.94], "As21": [4.63, 1.25, 0.65], "As22": [6.64, 0.97, 3.06], "As23": [11.02, 8.99, 8.69], "As24": [-0.15, 10.31, 2.81], "As25": [7.43, 12.77, 9.04], "As26": [3.33, 2.11, 3.91], "As27": [4.24, 9.3, 5.64], "As28": [3.01, 12.89, 12.4], "As29": [2.16, 7.56, 8.32], "As30": [13.83, 1.59, 5.91], "As31": [9.33, 12.09, 11.8], "As32": [1.32, 0.13, 8.75], "As33": [13.2, 12.64, 4.96], "As34": [3.96, 7.5, 11.74], "As35": [8.52, 0.93, 7.09], "As36": [7.19, 7.5, 2.82], "As37": [14.28, 12.02, 13.41], "As38": [0.51, 4.07, 8.32], "As39": [5.6, 6.12, 0.45], "As40": [7.39, 7.96, 8.16], "As41": [10.55, 2.69, 3.43], "As42": [2.02, 4.21, 0.88], "Se43": [7.71, 5.75, 13.41], "Se44": [-0.16, 7.82, 8.9], "Se45": [6.3, 10.71, 1.87], "Se46": [8.33, 2.53, 2.42], "Se47": [5.52, 1.94, 4.96], "Se48": [13.15, 7.55, 11.85], "Se49": [13.62, 11.98, 1.75], "Se50": [12.62, 9.0, 3.08], "Se51": [8.37, 6.52, 9.82], "Se52": [5.07, 6.17, 5.54], "Se53": [9.3, 10.69, 3.75], "Se54": [1.62, 6.96, 12.04], "Se55": [13.59, 3.52, 4.5], "Se56": [9.54, 7.48, 2.29], "Se57": [1.17, 2.32, 6.83], "Se58": [1.24, 6.46, 1.4], "Se59": [8.06, 10.2, 12.67], "Se60": [5.71, 11.73, 7.59], "Se61": [0.2, 11.37, 4.94], "Se62": [0.91, 12.4, 10.27], "Se63": [13.98, 14.38, 13.23], "Se64": [5.0, 13.25, -0.1], "Se65": [13.08, 8.57, 13.98], "Se66": [11.09, 5.56, 13.57], "Se67": [13.22, 13.2, 7.32], "Se68": [4.04, 3.78, 2.24], "Se69": [1.97, 5.5, 7.04], "Se70": [0.69, 6.94, 3.64], "Se71": [7.38, 13.57, 4.26], "Se72": [10.81, 0.66, 4.73], "Se73": [13.99, 3.71, 12.74], "Se74": [1.62, 3.22, 10.32], "Se75": [7.0, 0.7, 8.98], "Se76": [3.44, 0.06, 2.7], "Se77": [4.5, 5.24, 12.42], "Se78": [12.22, 10.69, 9.91], "Se79": [11.03, -0.57, 2.74], "Se80": [8.36, 14.0, 12.91], "Se81": [2.57, 1.43, 13.34], "Se82": [10.32, 2.22, 8.05], "Se83": [6.11, 2.11, 12.64], "Se84": [10.06, 4.29, 5.14], "Se85": [8.73, 9.84, 8.79], "Se86": [9.17, 13.08, 7.45], "Se87": [3.12, 1.57, 9.61], "Se88": [1.97, 9.06, 6.46], "Se89": [10.93, 1.9, 13.53], "Se90": [4.88, 8.35, 13.82], "Se91": [7.31, 3.88, 7.38], "Se92": [11.12, 12.14, -0.53], "Se93": [3.84, 11.46, 4.62], "Se94": [13.19, 1.38, 9.96], "Se95": [9.91, 8.84, 12.24], "Se96": [11.85, 9.88, 6.61], "Se97": [4.81, 5.24, 9.23], "Se98": [2.4, 13.44, 7.03], "Se99": [14.71, 0.16, 4.23], "Se100": [0.47, 2.8, 2.01], "Se101": [4.05, 8.26, 3.42], "Se102": [12.78, 6.76, 5.8], "Se103": [4.07, 10.84, 11.56], "Se104": [8.65, 7.64, 6.12], "Se105": [1.71, 12.03, 14.2]}}, "gap_in_hse06_ev": 2.06, "gap_in_r2scan_ev": 1.57, "levels": [{"charges": "0/−1", "above_valence_edge_in_hse06_ev": 1.64, "below_conduction_edge_in_hse06_ev": 0.42, "above_valence_edge_in_r2scan_ev": 1.23}, {"charges": "−1/−2", "above_valence_edge_in_hse06_ev": 1.13, "below_conduction_edge_in_hse06_ev": 0.93, "above_valence_edge_in_r2scan_ev": 0.88}, {"charges": "0/−2", "above_valence_edge_in_hse06_ev": 1.38, "below_conduction_edge_in_hse06_ev": 0.67, "above_valence_edge_in_r2scan_ev": 1.06}], "vertical_levels": [{"from_charge": "−1", "to_charge": "−2", "above_valence_edge_in_hse06_ev": 1.63, "below_conduction_edge_in_hse06_ev": 0.43}, {"from_charge": "−2", "to_charge": "−1", "above_valence_edge_in_hse06_ev": 0.59, "below_conduction_edge_in_hse06_ev": 1.46}], "u_by_charge_in_hse06_ev": {"−1": -0.51}, "states_in_hse06": [{"charge": "0", "unpaired_electrons": 0, "lowest_of_the_charges_tried_at_fermi_levels": "below 1.38 eV", "unpaired_electrons_tried_in_either_method": [0], "starts": {"HSE06": 1, "r²SCAN": 5}, "largest_force_ev_per_angstrom": 0.043, "relaxed_positions_of_atoms_that_moved_over_0.15_angstrom": {"Se46": [8.4, 2.4, 2.35], "Se96": [11.96, 9.82, 6.52]}}, {"charge": "−1", "unpaired_electrons": 1, "carriers": "bound", "correction_included_in_hse06_ev": 0.08, "atoms_with_most_spin": [{"atom": "As34", "spin": 0.57, "bonds": "Se at 2.37, Se at 2.38 Å"}], "other_minima": [{"uncorrected_energy_over_this_in_hse06_ev": 0.05, "unpaired_electrons": 1}], "unpaired_electrons_tried_in_either_method": [1], "starts": {"HSE06": 6, "r²SCAN": 17}, "largest_force_ev_per_angstrom": 0.033, "relaxed_positions_of_atoms_that_moved_over_0.15_angstrom": {"As3": [1.41, 0.72, 1.17], "As5": [6.93, 9.7, 3.87], "As8": [0.47, 8.65, 11.14], "As9": [4.97, 4.32, 7.18], "As10": [8.39, 12.67, 2.46], "As16": [12.36, 3.53, 0.48], "As17": [3.82, 10.08, 2.2], "As20": [6.27, 13.88, 11.9], "As21": [4.81, 2.29, -0.11], "As22": [6.43, 1.13, 2.99], "As26": [3.21, 2.36, 4.0], "As27": [4.1, 9.37, 5.52], "As28": [3.12, 12.99, 12.53], "As34": [4.07, 7.67, 11.58], "As37": [14.5, 12.11, 13.51], "As39": [5.81, 5.72, 0.43], "As42": [1.99, 4.39, 1.08], "Se43": [7.9, 5.54, 13.34], "Se45": [6.15, 10.57, 1.79], "Se47": [5.46, 2.13, 4.94], "Se48": [13.33, 7.51, 11.93], "Se52": [5.2, 6.42, 5.94], "Se53": [9.08, 10.76, 3.75], "Se54": [1.87, 6.85, 11.96], "Se58": [1.02, 6.59, 1.44], "Se59": [8.19, 10.11, 12.7], "Se60": [5.65, 11.61, 7.68], "Se61": [0.03, 11.42, 5.04], "Se63": [14.13, 14.36, 13.2], "Se64": [5.11, 13.36, -0.12], "Se66": [11.26, 5.53, 13.74], "Se68": [3.86, 4.23, 2.6], "Se70": [0.59, 7.03, 3.7], "Se71": [7.12, 13.69, 4.2], "Se72": [10.68, 0.64, 4.64], "Se73": [14.03, 3.59, 12.83], "Se75": [6.94, 0.62, 8.83], "Se76": [3.44, 0.4, 2.71], "Se77": [4.52, 4.47, 12.83], "Se79": [10.79, -0.62, 2.68], "Se80": [8.43, 13.84, 12.92], "Se81": [2.54, 1.56, 13.24], "Se83": [6.03, 1.84, 11.9], "Se90": [4.98, 7.88, 13.76], "Se92": [11.29, 12.04, -0.74], "Se93": [3.46, 11.31, 4.25], "Se97": [4.82, 5.14, 9.43], "Se100": [0.55, 2.86, 2.17], "Se101": [4.06, 8.05, 3.47], "Se103": [3.84, 10.75, 11.73], "Se105": [1.9, 12.32, 14.46]}}, {"charge": "−2", "unpaired_electrons": 0, "carriers": "paired, and not located", "lowest_of_the_charges_tried_at_fermi_levels": "above 1.38 eV", "correction_included_in_hse06_ev": 0.37, "unpaired_electrons_tried_in_either_method": [0], "starts": {"HSE06": 1, "r²SCAN": 33}, "largest_force_ev_per_angstrom": 0.029, "relaxed_positions_of_atoms_that_moved_over_0.15_angstrom": {"As1": [9.22, 5.26, 1.38], "As3": [1.13, 0.58, 1.2], "As4": [13.23, 6.49, 3.45], "As5": [7.23, 9.88, 3.87], "As6": [7.08, 4.63, 9.63], "As7": [10.93, 9.83, -0.1], "As10": [8.85, 12.79, 2.36], "As11": [10.68, 1.14, 10.16], "As12": [12.79, 3.63, 10.99], "As13": [11.92, 4.32, 6.06], "As16": [12.24, 3.27, 0.68], "As18": [10.44, 3.11, 11.67], "As20": [6.07, 14.28, 11.61], "As21": [4.71, 1.07, 0.7], "As22": [6.6, 0.67, 3.19], "As23": [11.02, 8.92, 8.48], "As25": [7.34, 12.93, 9.04], "As26": [3.42, 2.18, 4.05], "As27": [4.3, 9.45, 5.62], "As28": [3.02, 12.88, 12.59], "As31": [9.23, 12.01, 11.44], "As35": [9.02, 1.08, 6.84], "As40": [7.4, 8.09, 7.94], "As41": [10.54, 2.02, 3.44], "As42": [2.16, 4.19, 1.02], "Se43": [7.77, 5.61, 13.47], "Se46": [8.34, 2.1, 2.41], "Se49": [13.39, 11.82, 1.76], "Se50": [12.6, 8.79, 2.98], "Se51": [8.25, 6.73, 9.73], "Se52": [5.13, 6.38, 5.65], "Se53": [9.45, 10.7, 3.52], "Se55": [13.45, 3.38, 4.5], "Se59": [8.02, 10.15, 12.41], "Se60": [5.67, 12.09, 7.47], "Se61": [0.03, 11.3, 4.92], "Se63": [14.01, 14.42, 13.4], "Se64": [4.9, 13.1, 0.1], "Se65": [12.98, 8.53, 13.82], "Se66": [11.19, 5.34, 14.08], "Se67": [13.1, 13.12, 7.28], "Se68": [4.14, 3.84, 2.39], "Se71": [7.59, 13.44, 4.38], "Se72": [10.81, 0.57, 5.33], "Se73": [13.94, 3.57, 13.07], "Se75": [6.91, 0.78, 9.41], "Se76": [3.36, 0.13, 2.92], "Se77": [4.62, 5.3, 12.33], "Se78": [12.21, 10.55, 9.76], "Se79": [11.11, -0.49, 2.3], "Se80": [8.23, 13.84, 12.65], "Se81": [2.61, 1.36, 13.53], "Se82": [10.07, 2.6, 8.39], "Se83": [6.0, 1.97, 12.68], "Se84": [9.95, 4.14, 4.74], "Se85": [8.82, 9.94, 8.49], "Se86": [9.26, 13.28, 7.67], "Se87": [2.95, 1.59, 9.7], "Se89": [10.83, 1.71, 13.55], "Se92": [11.18, 12.04, -1.11], "Se94": [13.08, 1.4, 10.11], "Se95": [9.83, 8.71, 12.1], "Se96": [12.04, 9.73, 6.46], "Se100": [0.6, 2.81, 2.18], "Se102": [12.62, 6.59, 5.75], "Se105": [1.64, 12.03, 14.36]}}], "converged_relaxations_on_16_vcpus": {"HSE06": {"count": 8, "median_seconds": 688, "longest_seconds": 943}, "r²SCAN": {"count": 55, "median_seconds": 99, "longest_seconds": 211}}}